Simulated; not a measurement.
{"formula": "Ge3Te2Se", "space_group": "P-3m1", "property": "point defect", "of": {"defect": "Te vacancy"}, "method": {"name": "DD-RSH-CAM supercell at one k-point, with the atoms held where r²SCAN+rVV10 left them after a search in PBEsol, and corrected for its size", "program": "VASP 6.6.1, with our DFT code for the band gap and the permittivities, and pydefect 0.10.1 for the correction", "known_error": "Seven anion vacancies' levels were 0.2 eV from measured ones on average."}, "notes": ["Those differ slightly, which adds to the error of any difference between the runs, and can by itself fail a check.", "The remaining notes are on the crystal's structure and ground state.", "With spin–orbit coupling a gap in r²SCAN+rVV10 is usually too narrow, so it needn't be nearer the real one than the gap without."], "caution": "Some of these results are doubtful; see the notes after them.", "values": {"host_band_gap_eV": 0.24, "stable_charges": [2, 0], "further_charges_may_be_stable": true, "transition_levels": [{"charges": "+2/0", "above_valence_band_eV": 0.08, "below_conduction_band_eV": 0.16}]}, "structure": {"cell": {"a": 4.118, "c": 10.044}, "sites": [["Ge", "1a", 0, 0, 0], ["Ge", "2d", "1/3", "2/3", 0.3473], ["Te", "2d", "1/3", "2/3", 0.8261], ["Se", "1b", 0, 0, 0.5]], "relaxed_in": "r²SCAN+rVV10", "starting_structure": "a calculated one from the Materials Project"}, "ground_state": {"method": "r²SCAN+rVV10", "program": "our DFT code", "energy_above_hull_meV_per_atom": 64, "magnetic_order": "none"}, "notes_on_the_results": {"notes": ["Charges from +2 to 0 were calculated, in a supercell of 54 atoms whose images lie 12.3 Å apart. There, at one mean-value k-point, away from Γ, VASP relaxed seven defect structures with PBEsol, and then, with r²SCAN+rVV10, the best at each charge that the defect held. A relaxation stops, often at its first step in the second functional, once it is predicted to gain under 4 meV more in the first or 8 meV in the second, and that gain is counted. One that runs out of steps may have up to 50 meV left. The size correction (after Kumagai and Oba) uses a static permittivity taken as over 200. In our DFT code's perturbation theory with r²SCAN a polar vibration is imaginary, at 117i cm⁻¹, perhaps only for want of k-points, and that vibration is taken as real and very soft. That functional gives this crystal a direct gap of only 0.15 eV, so the permittivity is a rough one, from a coarse k-mesh that avoids the points of high symmetry.", "VASP then ran DD-RSH-CAM on three of the defect's structures and on the perfect cell, with the atoms held. Those are the states that were stable in r²SCAN or might become so, and the hybrid hasn't tested any other charge. The valence-band top is the perfect cell's highest level, moved by r²SCAN's step from its k-point to the true top, and the gap of 0.2 eV is DD-RSH-CAM's by our DFT code. Spin–orbit coupling is left out, and may narrow that gap by up to a few tenths of an eV. DD-RSH-CAM's share of exact exchange falls from 100% at short range to 1% at long range, which is the inverse of the crystal's electronic permittivity, and is half way between at 0.4 Å.", "As the Fermi level rises through the gap, the defect's charge goes from +2 to 0. (+2/0) lies 0.08 eV above the valence-band top and 0.16 eV below the conduction-band bottom. It takes more than one electron at once (negative U), and there the charge +1 lies at most 0.08 eV higher (as 0 with a free hole). No negative state was found to be stable in the gap.", "Counting from the valence-band top, the study from r²SCAN+rVV10's energies, in HSE06's gap of 0.4 eV, has (+2/0) at 0.08 eV. That puts (+2/0) 0.34 eV below HSE06's conduction-band bottom.", "At a charge of +2, its 6 nearest Ge (at first 2.95 Å away) move about 0.2 Å outwards. At a charge of 0, its 6 nearest Ge (at first 2.95 Å away) move by up to 0.2 Å outwards and 0.6 Å inwards.", "No run was made at a negative charge, since the search stops where PBEsol shows no level of the defect's own for more electrons, so such a state isn't ruled out. That near the valence-band top, and at so high a charge, (+2/0) may not lie in the gap at all, given the error of the correction for the cell's size.", "The remaining notes are on the crystal's structure and ground state.", "Another structure of this formula, one from OQMD in space group P3m1, lies 19 meV per atom below the crystal.", "In r²SCAN+rVV10, a gap as narrow as this crystal's is often half the real one, or less."]}, "run_times": {"this_property": ["Our DFT code, r²SCAN DFPT permittivity and Born charges with their ground state (6 atoms, 243 k-points, 1,125-point k-mesh for the density and further k-points of its own for the field's response): 60 min on 4 vCPUs (Intel Xeon Platinum 8175M).", "Our DFT code, RPA@r²SCAN dielectric matrix at one q-point with its ground state (6 atoms, 4 k-points, 1,324 empty bands, 150 eV screening cutoff): 15 s on 16 vCPUs (Intel Xeon).", "Our DFT code, DD-RSH-CAM single point (6 atoms, 144 k-points): 48 s on 16 vCPUs (Intel Xeon).", "Our DFT code, DD-RSH-CAM's screened stand-in single point with band energies, 4 runs (6 atoms, 144 k-points): from 69 s (bands at 3 k-points) to 2.4 min (bands at 8 k-points) on 16 vCPUs (Intel Xeon), summing to 6.3 min.", "Our DFT code, r²SCAN single point, 2 runs (6 atoms): 5 s (72 k-points) and 6 s (243 k-points) on 4 vCPUs.", "Our DFT code, r²SCAN single point with band energies, 4 runs (6 atoms, 144 k-points): from 5 s (bands at 4 k-points) to 11 s (bands at 112 k-points) on 4 vCPUs, summing to 30 s.", "Our DFT code, HSE06 single point with band energies, 2 runs (6 atoms, 144 k-points): 52 s (bands at 3 k-points) and 2.4 min (bands at 8 k-points) on 16 vCPUs.", "Our DFT code, r²SCAN DFPT permittivity and Born charges with their ground state (6 atoms, 81 k-points): 4.1 min on 4 vCPUs (Intel Xeon 6975P-C).", "Our DFT code, r²SCAN DFPT Γ-point phonons with their ground state (6 atoms, 81 k-points): 5.7 min on 4 vCPUs (Intel Xeon 6975P-C).", "pydefect, finite-size charge corrections, 8 runs: 2 to 3 s each on 4 vCPUs, summing to 17 s.", "Its runs, timed or not, include those on the perfect crystal, and the semilocal search for the defect's structures."]}}